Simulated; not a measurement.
{"formula": "C11H15N3O3", "space_group": "P-1", "property": "orbital make-up of the electronic states", "method": {"name": "r²SCAN+rVV10, with Löwdin's projections of the states", "program": "our DFT code", "known_error": "In our tests on 61 crystals, our DFT code and VASP agreed within 0.05 eV on a centre and 1 point on a share nine times in ten, but another choice of orbitals often changes a share by 10 to 60% of itself, and typically moves a centre by 0.1 eV, or by 0.3 for an early metal's d and 0.7 for a metal's p."}, "notes": ["Our DFT code projects the states on free atoms' orbitals, made orthogonal by Löwdin's method, and our own script averages over energy, so counts and shares are approximate.", "A shell's centre is the mean energy of the middle 80% of its filled states, over all its element's atoms, and its marks are the means around their 10% and 90% points. Its count includes its share of the bonds, so a formally empty shell has one too.", "What a shell has below the lowest energy that is counted, as in the 2s bands of N, O and F, is left out, so its count can be short.", "Energies are from the valence-band top, and states are counted down to −12 eV. A shell may have gaps between its marks, so its centre is a mean and needn't be a level. Weight in a distant band can pull a mark far out, and the centre too.", "The shares of the highest filled and the lowest empty state are means over any states that are degenerate with them. Those within 0.3 eV can differ, since a flatter band nearby can outweigh that state.", "The rest of the states lies in shells that aren't named, such as most elements' outer s, or in no orbital, as between the atoms.", "The remaining notes are on the crystal's structure and ground state.", "In a crystal of molecules, the gap in r²SCAN+rVV10 was typically 35 to 45% narrower than by G₀W₀ in our tests."], "values": {"filled_shells": {"C 2p": {"electrons_per_atom": 2.6, "centre_eV": -5.46, "lower_mark_eV": -8.8, "upper_mark_eV": -2.3}, "H 1s": {"electrons_per_atom": 0.6, "centre_eV": -5.67, "lower_mark_eV": -9.1, "upper_mark_eV": -3.4}, "O 2p": {"electrons_per_atom": 4.6, "centre_eV": -4.09, "lower_mark_eV": -8.2, "upper_mark_eV": -1.3}, "N 2p": {"electrons_per_atom": 3.3, "centre_eV": -4.46, "lower_mark_eV": -8.7, "upper_mark_eV": -1.4}}, "shares_within_0.3_eV_of_the_valence_band_top_percent": {"C 2p": 60, "O 2p": 24, "N 2p": 14, "the rest": 1}, "shares_within_0.3_eV_of_the_conduction_band_bottom_percent": {"C 2p": 68, "N 2p": 15, "O 2p": 8, "H 1s": 5, "the rest": 4}, "shares_of_the_highest_filled_state_percent": {"C 2p": 61, "O 2p": 24, "N 2p": 14, "the rest": 1}, "shares_of_the_lowest_empty_state_percent": {"C 2p": 65, "N 2p": 15, "H 1s": 7, "O 2p": 7, "the rest": 5}}, "structure": {"cell": {"a": 6.797, "b": 7.472, "c": 12.795, "alpha": 89.12, "beta": 74.72, "gamma": 64.46}, "sites": [["C", "2i", 0.0953, 0.1255, 0.1424], ["C", "2i", 0.1354, 0.2529, 0.6856], ["C", "2i", 0.1514, 0.1988, 0.4976], ["C", "2i", 0.2322, 0.0491, 0.6937], ["C", "2i", 0.2397, 0.2675, 0.9871], ["C", "2i", 0.2505, 0.989, 0.5063], ["C", "2i", 0.2908, 0.9155, 0.604], ["C", "2i", 0.303, 0.8611, 0.413], ["C", "2i", 0.3926, 0.3583, 0.9322], ["C", "2i", 0.3919, 0.238, 0.143], ["C", "2i", 0.3931, 0.6966, 0.6122], ["H", "2i", 0.0215, 0.4746, 0.5881], ["H", "2i", 0.0653, 0.7535, 0.8101], ["H", "2i", 0.0622, 0.0452, 0.0841], ["H", "2i", 0.0925, 0.331, 0.8365], ["H", "2i", 0.1722, 0.0253, 0.1982], ["H", "2i", 0.2603, -0.0014, 0.7703], ["H", "2i", 0.2683, 0.6405, 0.6129], ["H", "2i", 0.3108, 0.5162, 0.9643], ["H", "2i", 0.3658, 0.3926, 0.1453], ["H", "2i", 0.3423, 0.2067, 0.2267], ["H", "2i", 0.4165, 0.3474, 0.8446], ["H", "2i", 0.447, 0.6611, 0.6858], ["H", "2i", 0.4282, 0.8612, 0.8951], ["H", "2i", 0.4414, 0.7118, 0.0526], ["H", "2i", 0.4597, 0.3845, 0.4577], ["O", "2i", 0.0713, 0.3922, 0.7649], ["O", "2i", 0.1087, 0.2754, 0.4139], ["O", "2i", 0.1023, 0.2515, 0.9428], ["N", "2i", 0.1029, 0.3203, 0.5903], ["N", "2i", 0.2494, 0.2063, 0.0849], ["N", "2i", 0.3438, 0.7568, 0.336]], "relaxed_in": "r²SCAN+rVV10", "starting_structure": "a measured one from the Crystallography Open Database"}, "ground_state": {"method": "r²SCAN+rVV10", "program": "our DFT code", "energy_above_hull_meV_per_atom": 161, "magnetic_order": "none"}, "notes_on_the_results": {"notes": ["The remaining notes are on the crystal's structure and ground state.", "Its volume ends 7% smaller than in the measured structure from which it began. The calculation leaves out thermal and zero-point expansion."]}, "run_times": {"this_property": ["Our DFT code, r²SCAN+rVV10 single point with density of states (64 atoms, 60 k-points, 450-point k-mesh for the density of states): 95 s on 16 vCPUs (AMD EPYC)."]}}